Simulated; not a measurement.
{"formula": "Li3As", "space_group": "P6_3/mmc", "property": "band gap under pressure", "method": {"name": "r²SCAN, from cells of slightly less and more volume with the shape and atoms relaxed, at 0 K", "program": "dft", "known_error": "In our tests of r²SCAN on nine mostly stiff crystals without moments, the gap's dE/d ln V was on average 1.0 eV from the measured one and its dE/dP 7 meV per GPa, though a soft crystal's error per GPa can be many times that."}, "caution": "The crystal's structure or ground state is in some doubt; see the notes after the results.", "structure": {"cell": {"a": 4.353, "c": 7.772}, "sites": [["Li", "2b", 0, 0, 0.25], ["Li", "4f", "1/3", "2/3", 0.5848], ["As", "2c", "1/3", "2/3", 0.25]], "relaxed_in": "r²SCAN", "starting_structure": "a measured one from the Crystallography Open Database"}, "values": {"gap_slope_with_pressure_meV_per_GPa": -38.8, "gap_slope_with_log_volume_eV": 1.43, "least_direct_gap_slope_with_log_volume_eV": -4.36, "hydrostatic_bulk_modulus_GPa": 36.8}, "ground_state": {"method": "r²SCAN", "program": "dft", "energy_above_hull_meV_per_atom": 0, "band_gap_eV": 1.05, "magnetic_order": "none"}, "notes_on_the_results": {"notes": ["With 2% less and more volume (steps of 0.02 in ln V), and the shape and atoms relaxed, the pressure changes by +0.76 and −0.71 GPa, which is a bulk modulus of 36.8 GPa. Each 1% of volume changes a by 0.32% and c by 0.36%.", "The r²SCAN gap changes by −30 meV when squeezed and by +27 meV when stretched, so dE/d ln V is 1.43 eV and dE/dP is −38.8 meV per GPa.", "The least direct gap changes by +87 meV when squeezed and by −87 meV when stretched, so its dE/d ln V is −4.36 eV and its dE/dP is 118.6 meV per GPa.", "The remaining notes are on the crystal's structure and ground state.", "Learned potentials relaxed some other structures of this formula and put them higher, and DFT didn't calculate them, so one may still be lower.", "At its size, the gap in r²SCAN is typically 20 to 40% too narrow, by our tests, and can be under half the real one."]}, "run_times": {"this_property": ["r²SCAN relaxation in a fixed cell, 5 runs (8 atoms, 405 k-points): from 7 s (1 step) to 12 s (3 steps) on 4 vCPUs (AMD EPYC), summing to 46 s.", "r²SCAN single point with band energies, 3 runs (8 atoms, 81 k-points, bands at 40 k-points): 7 s each on 4 vCPUs (AMD EPYC), summing to 21 s.", "Together these used 4.5 vCPU-minutes."]}}